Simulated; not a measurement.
{"formula": "LuUO4", "space_group": "R-3m", "property": "effective masses", "method": {"name": "r²SCAN+U without spin–orbit coupling or phonons, as the bare bands' conductivity masses, averaged over each edge's carriers at 300 K", "program": "The DFT code and BoltzTraP2 26.3.1"}, "notes": ["A carrier's mass is the harmonic mean over directions.", "The distance to the next band is the least at one k-point, among the states within 0.1 eV of the edge.", "The masses are averaged over magnetic domains.", "r²SCAN puts lutetium's filled 4f level too high, so it may form the valence top here or mix into it, where a real crystal's doesn't.", "The moments are held in their order, which a real crystal may have lost at 300 K. Another order, even of nearly the same energy, can halve or double a heavy mass.", "Values are capped at 50 mₑ. A heavier mass is only rough, and the interpolation's noise can make it far too light.", "These masses can depend strongly on the U, and with the same U two codes differed by a quarter in one of our tests. Real carriers in such a crystal may hop as small polarons, which are left out.", "In reality an actinide's 5f bands are much changed by spin–orbit coupling and by correlation, which are left out, so the figures for any edge that is made of them are only a rough guide.", "The remaining notes are on the crystal's structure and ground state.", "The ground state's moments on uranium are the spins alone, without the orbital moments that spin–orbit coupling brings. The real moments on uranium, and their order, may be quite different, or they may vanish.", "An order of f orbitals can distort a crystal far more here than it really does.", "In our tests on UO₂, CeO₂ and CeF₃, the gap in r²SCAN+U was about 1 to 3 eV too narrow (against the measured gaps in Chen and Kaltsoyannis, J. Phys. Chem. C 126, 11426, 2022; Lukens et al., Chemical Science, 2023; and Itoh et al., Journal of Luminescence, 2009).", "With spin–orbit coupling a gap in r²SCAN+U is usually too narrow, so it needn't be nearer the real one than the gap without.", "r²SCAN+U can choose the wrong magnetic order, or give one to a crystal that really has none."], "caution": "Some of these results are doubtful; see the notes after them.", "values": {"electron_mass_mₑ": 9.5, "electron_masses_by_direction_mₑ": {"in the ab plane": 7.2, "along c": 27}, "electron_density_of_states_mass_mₑ": 8.8, "effective_density_of_conduction_states_at_300_K_per_cm3": 6.5e+20, "distance_to_the_next_conduction_band_of_its_spin_eV": 0.01, "hole_mass_mₑ": 6.3, "hole_masses_by_direction_mₑ": {"in the ab plane": 4.2, "along c": "over 50"}, "hole_density_of_states_mass_mₑ": 8.2, "effective_density_of_valence_states_at_300_K_per_cm3": 5.9e+20, "distance_to_the_next_valence_band_of_its_spin_eV": 1.59}, "structure": {"cell": {"a": 3.846, "c": 17.599}, "sites": [["Lu", "3a", 0, 0, 0], ["U", "3b", 0, 0, 0.5], ["O", "6c", 0, 0, 0.13], ["O", "6c", 0, 0, 0.379]], "relaxed_in": "r²SCAN+U (U = 1 eV on uranium)", "starting_structure": "a calculated one from the Alexandria database"}, "ground_state": {"method": "r²SCAN+U", "program": "dft", "energy_above_hull_meV_per_atom": 33, "magnetic_order": "antiferromagnetic"}, "notes_on_the_results": {"notes": ["Holes: 4.22 mₑ in the ab plane and 200 along c, with a harmonic mean of 6.26. Their density-of-states mass, with all bands and valleys, is 8.19 mₑ. At the edge's own wavevector, the next band of its spin lies 1.71 eV lower. Among the states within 0.1 eV of the edge, that vertical distance falls to about 1.59 eV.", "The gap of these bands, 1.38 eV, is well under HSE06's, 2.69, so their edges may be other states than the real ones, or have other shapes.", "The magnetic cell is twice as large as the crystal's primitive cell. That folds the bands, so the next band can be the same one, brought from another wavevector.", "The remaining notes are on the crystal's structure and ground state.", "The crystal lies 33 meV per atom above another structure of this formula, one from our own calculations in space group I4/mcm.", "An order of the f orbitals strains the crystal by up to 1.7% and shifts atoms by up to 0.01 Å, which is averaged out in the structure that is given."], "on_the_method": {"known_error": "We have no test on magnets or on bands as narrow as its electrons' and holes', whose masses depend strongly on the functional and the U, and whose real carriers often hop as small polarons."}}, "run_times": {"this_property": ["r²SCAN+U single point with band energies, 5 runs (12 atoms, 270 k-points, spin-polarised): from 61 s (bands at 21 k-points) to 1.9 min (bands at 320 k-points) on 16 vCPUs (Intel Xeon), summing to 6.7 min.", "BoltzTraP2, band interpolation and Boltzmann transport (12 atoms, 10 bands, 479 irreducible k-points): 12 s on 4 vCPUs (AMD EPYC).", "Together these used 1.8 vCPU-hours."]}}